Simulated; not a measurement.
{"formula": "Ba3TeSe2", "space_group": "Immm", "property": "band gap's change with temperature", "method": {"name": "the non-adiabatic theory of Allen, Heine and Cardona, with r²SCAN's electrons and harmonic phonons from displaced atoms in a supercell, and a learned potential's thermal expansion", "program": "VASP 6.6.1, with our DFT code for the Born charges, the electronic permittivity and the expansion's effect on the gap; UPET 0.3.1 for the learned potentials; phonopy 4.13.0 to test the phonons; and our own scripts for the force constants, the longest polar waves, Fröhlich's estimate and the expansion", "known_error": "In our tests on tetrahedral group IV, III–V and II–VI semiconductors, 12 slopes near 300 K were typically 12% off measurement, mostly too gentle, and 15 zero-point shifts 40% off (most against the values in Miglio et al., arXiv:2011.12765), mostly too large in size, but other crystals may err far more: in LiH the method missed nearly all of the gap's measured fall from 0 to 300 K."}, "notes": ["Each shift, and each change of the cell, is from the static crystal, whose atoms are at rest. A band edge's shift is positive upward in energy. The edges' wave vectors are the ground state's, and a real or warm crystal may order its valleys otherwise. Excitons, spin–orbit coupling and the phonons' anharmonicity are left out.", "The thermal expansion is by the quasi-harmonic approximation to first order, in the learned potential PET-OMAD, on a structure that the potential relaxed and DFT didn't. Its strains are put on the cell that is given, and DFT gives their effect on the gap.", "Such potentials' expansions are typically 10 to 20% off measurement, and sometimes far more, and they often err on which axis expands more.", "The phonons were calculated in one supercell, of 48 atoms and with one wave vector for its electrons, and interpolated to a mesh of 16×16×16, with a correction for longer polar waves.", "A broadening of the levels by 20 meV leaves the polar phonons' part of the slope unsure by about 20%, and usually too steep.", "With Te, spin–orbit coupling can change an edge and its shift.", "The vibrations are calculated without rVV10, in the cell that was relaxed with it.", "Fröhlich's binding, αħω, is what the field of the polar phonons alone would give a carrier at its band edge, and is only for comparison. Its mass is the square of the mean of √m over directions and over the edge's bands, a polar phonon's energy from the edge.", "A band edge's k is in the reciprocal vectors of the cell that is given.", "The gap at 300 K is the ground state's gap without spin–orbit coupling plus the shift, so it has that gap's error.", "The remaining notes are on the crystal's structure and ground state.", "The gap in r²SCAN+rVV10 is typically 20 to 30% too narrow, by our tests.", "With spin–orbit coupling a gap in r²SCAN+rVV10 is usually too narrow, so it needn't be nearer the real one than the gap without."], "caution": "Some of these results are doubtful; see the notes after them.", "values": {"slope_at_300_K_meV_per_K": -0.36, "zero_point_shift_meV": -92, "shift_at_300_K_meV": -167, "change_from_0_to_300_K_meV": -75, "band_gap_at_300_K_in_r²SCAN+rVV10_eV": 1.88, "by_vibrations_at_a_fixed_lattice": {"slope_at_300_K_meV_per_K": -0.44, "zero_point_shift_meV": -98, "shift_at_300_K_meV": -193}, "by_thermal_expansion": {"slope_at_300_K_meV_per_K": 0.08, "zero_point_shift_meV": 6, "shift_at_300_K_meV": 26}, "valence_edge_at_a_fixed_lattice": {"at": "Γ", "slope_at_300_K_meV_per_K": 0.32, "zero_point_shift_meV": 59, "shift_at_300_K_meV": 129}, "conduction_edge_at_a_fixed_lattice": {"at": "the zone-boundary point k = (0.5, 0, 0.5)", "slope_at_300_K_meV_per_K": -0.13, "zero_point_shift_meV": -39, "shift_at_300_K_meV": -64}, "frohlich_coupling": {"hole": 2.5, "electron": 2.1}, "frohlich_binding_meV": {"hole": 48, "electron": 41}, "frohlich_mass_m_e": {"hole": 0.63, "electron": 0.45}, "mean_electronic_permittivity": 5.0, "mean_static_permittivity": 12.2, "mean_polar_phonon_meV": 20, "mean_phonon_meV": 11, "rms_displacement_along_one_axis_pm": {"Se": {"0 K": 4.8, "300 K": 11.2}, "Te": {"0 K": 4.1, "300 K": 10.8}, "Ba": {"0 K": 4.1, "300 K": 10.9}}, "volume_change_in_a_learned_potential_percent": {"0 K": 0.35, "300 K": 1.59}, "axes_change_at_300_K_in_a_learned_potential_percent": {"a": 0.47, "b": 0.54, "c": 0.57}}, "structure": {"cell": {"a": 4.757, "b": 6.769, "c": 14.317}, "sites": [["Ba", "2a", 0, 0, 0], ["Ba", "4i", 0, 0, 0.3236], ["Te", "2d", 0.5, 0, 0.5], ["Se", "4j", 0.5, 0, 0.1652]], "relaxed_in": "r²SCAN+rVV10", "starting_structure": "a calculated one from the Alexandria database"}, "ground_state": {"method": "r²SCAN+rVV10", "program": "our DFT code", "energy_above_hull_meV_per_atom": 18, "band_gap_eV": 2.05, "band_gap_with_spin_orbit_eV": 1.87, "magnetic_order": "none"}, "notes_on_the_results": {"notes": ["A second learned potential, PET-MAD, gives its own expansion, likewise of a structure that it relaxed, which moves the gap by +6 meV at 0 K and +25 meV at 300 K, with a slope of +0.076 meV/K.", "Halving that mesh moves the shifts at 0 and 300 K by 24 and 8 meV, and the slope by 0.08 meV/K.", "Another valley lies close to the conduction edge, and may shift differently.", "In VASP's runs for the vibrations, the gap between the wave vectors of the ground state's edges is 2.10 eV before any shift.", "The remaining notes are on the crystal's structure and ground state.", "Another structure of this formula, one from OQMD in space group P-3m1, lies 7 meV per atom below the crystal."]}, "run_times": {"this_property": ["Our DFT code, r²SCAN single point (6 atoms, 64 k-points): 12 s on 4 vCPUs (Intel Xeon).", "Our DFT code, r²SCAN DFPT permittivity and Born charges with their ground state (6 atoms, 64 k-points, further k-points of its own for the field's response): 20 s on 16 vCPUs (AMD EPYC).", "The learned potential PET-OMAD, relaxation, and quasi-harmonic phonons in supercells (6-atom unit cell): 1.9 min on 4 vCPUs (AMD EPYC).", "Our DFT code, r²SCAN+rVV10 single point, 7 runs (6 atoms, 160 k-points): 9 to 13 s each on 4 vCPUs (Intel Xeon), summing to 76 s.", "Our DFT code, r²SCAN+rVV10 single point with band energies, 10 runs (6 atoms, 48 k-points): from 8 s (bands at 1 k-point) to 11 s (bands at 26 k-points) on 4 vCPUs (Intel Xeon), summing to 98 s.", "The learned potential PET-MAD, relaxation, and quasi-harmonic phonons in supercells (6-atom unit cell): 1.8 min on 4 vCPUs (Intel Xeon)."]}}